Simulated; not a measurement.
{"formula": "BaZnGa", "space_group": "P-6m2", "property": "relaxed structure and formation energy", "method": {"name": "r²SCAN", "program": "dft", "known_error": "On alloys and other crystals with few anions or none in our tests, it missed measured formation enthalpies by 0.05 eV per atom and volumes by 1.5% on average. Its competing phases and elements may have used any of our builds. Put on one zero, their energies agreed within 0.13 meV per atom in nine of ten, but about one magnetic run in fifty ended in another state."}, "notes": ["The hull is built from a list of measured and predicted phases of these elements, in the same method. Most of those were relaxed by a learned potential and then loosely by DFT, which in a few left the potential's cell as it was.", "The states at the Fermi level are averaged over about 0.1 eV.", "The formation energy is relative to bcc Ba, hcp Zn and α-Ga."], "caution": "Some of these results are doubtful; see the notes after them.", "structure": {"cell": {"a": 4.399, "c": 5.129}, "sites": [["Ba", "1a", 0, 0, 0], ["Zn", "1d", "1/3", "2/3", 0.5], ["Ga", "1f", "2/3", "1/3", 0.5]], "relaxed_in": "r²SCAN", "before_relaxation": {"source": "a calculated one from the Alexandria database", "space_group": "P-6m2", "cell": {"a": 4.465, "c": 5.115}, "sites": [["Ba", "1a", 0, 0, 0], ["Zn", "1d", "1/3", "2/3", 0.5], ["Ga", "1f", "2/3", "1/3", 0.5]]}}, "values": {"formation_energy_eV_per_atom": -0.37, "energy_above_hull_meV_per_atom": 46, "cohesive_energy_eV_per_atom": 2.49, "band_gap_eV": 0.0, "states_at_fermi_level_per_eV_per_atom": 0.71, "unenhanced_sommerfeld_coefficient_mJ_per_K2_per_mol_of_atoms": 1.67, "density_g_per_cm3": 5.26, "volume_Å3_per_atom": 28.65, "magnetic_order": "ferromagnetic", "kind_of_order_is_decided_in_this_method": false, "net_moment_μB_per_formula_unit": 0.22, "dimensions_of_bonding": 3, "is_polar": false, "nearest_neighbours_Å": {"Zn–Ga": 2.54, "Ba–Zn": 3.61}, "neighbours": {"Ba": "6 Zn at 3.61 Å, 6 Ga at 3.61 Å and 6 Ba at 4.40 Å", "Zn": "3 Ga at 2.54 Å and 6 Ba at 3.61 Å", "Ga": "3 Zn at 2.54 Å and 6 Ba at 3.61 Å"}, "lowest_mixture_of_other_formulas": [{"formula": "Ba5Ga6", "space_group": "P6_3/mcm", "share_of_atoms": 0.55, "formation_energy_eV_per_atom": -0.515, "structure_is_from": "the Materials Project"}, {"formula": "BaZn5", "space_group": "Cmcm", "share_of_atoms": 0.4, "formation_energy_eV_per_atom": -0.26, "structure_is_from": "the Materials Project"}, {"formula": "BaGa2", "space_group": "P6/mmm", "share_of_atoms": 0.05, "formation_energy_eV_per_atom": -0.577, "structure_is_from": "the Materials Project"}], "energy_above_that_mixture_meV_per_atom": 46}, "notes_on_the_results": {"notes": ["DFT reaches this structure both by itself and after a learned potential has taken the relaxation's first steps. No distortion of lower symmetry was looked for, except any that an order of spins or orbitals brings, so the crystal may be unstable against one.", "Another structure of this formula, one from Alexandria in space group Imm2, lies 3 meV per atom below the crystal, which counts as a tie, and its volume is about 9% smaller.", "The magnetic order is undecided, since no order with opposed spins was tried. DFT often gives a metal weak moments that the real one lacks, so this one's may not be real."]}, "run_times": {"relaxation_and_ground_state": ["The learned potential PET-MAD, first guess at the structure, which DFT may not use (3 atoms): 38 s on 4 vCPUs (AMD EPYC).", "r²SCAN single point, 5 runs (3 atoms): from 7 s (448 k-points, light settings) to 13 s (448 k-points, spin-polarised, light settings) on 4 vCPUs (Intel Xeon), summing to 50 s.", "r²SCAN relaxation, 4 runs (3 atoms, spin-polarised): from 18 s (6×6×6 k-mesh, 4 steps) to 35 s (8×8×8 k-mesh, 7 steps) on 4 vCPUs (Intel Xeon), summing to 2.0 min.", "r²SCAN relaxation, 2 runs (3 atoms, 2,925 k-points): 8 s (5 steps) and 17 s (spin-polarised, 4 steps) on 16 vCPUs (AMD EPYC).", "r²SCAN single point with band energies (3 atoms, 2,925 k-points, bands at 209 k-points, spin-polarised): 55 s on 4 vCPUs (Intel Xeon).", "Together these used 24 vCPU-minutes."]}}